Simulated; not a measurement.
{"formula": "C20H24Cl6Sn2", "space_group": "P-1", "property": "orbital make-up of the electronic states", "method": {"name": "r²SCAN+rVV10, with Löwdin's projections of the states", "program": "our DFT code", "known_error": "In our tests on 61 crystals, our DFT code and VASP agreed within 0.05 eV on a centre and 1 point on a share nine times in ten, but another choice of orbitals often changes a share by 10 to 60% of itself, and typically moves a centre by 0.1 eV, or by 0.3 for an early metal's d and 0.7 for a metal's p."}, "notes": ["Our DFT code projects the states on free atoms' orbitals, made orthogonal by Löwdin's method, and our own script averages over energy, so counts and shares are approximate.", "A shell's centre is the mean energy of the middle 80% of its filled states, over all its element's atoms, and its marks are the means around their 10% and 90% points. Its count includes its share of the bonds, so a formally empty shell has one too.", "The shares of the highest filled and the lowest empty state are means over any states that are degenerate with them. Those within 0.3 eV can differ, since a flatter band nearby can outweigh that state.", "The rest of the states lies in shells that aren't named, such as most elements' outer s, or in no orbital, as between the atoms.", "These states are calculated without spin–orbit coupling, which would split Sn 5p.", "The remaining notes are on the crystal's structure and ground state.", "In a crystal of molecules, the gap in r²SCAN+rVV10 was typically 35 to 45% narrower than by G₀W₀ in our tests."], "caution": "The crystal's structure or ground state is in some doubt; see the notes after the results.", "structure": {"cell": {"a": 6.505, "b": 10.471, "c": 8.864, "alpha": 89.88, "beta": 80.72, "gamma": 91.51}, "sites": [["Sn", "2i", 0.0715, 0.2826, 0.0878], ["C", "2i", 0.0264, 0.3783, 0.3039], ["C", "2i", 0.0905, 0.9603, 0.5072], ["C", "2i", 0.1723, 0.8767, 0.3909], ["C", "2i", 0.1905, 0.9664, 0.6363], ["C", "2i", 0.2194, 0.4537, 0.3322], ["C", "2i", 0.3452, 0.8044, 0.4018], ["C", "2i", 0.3631, 0.8938, 0.647], ["C", "2i", 0.3659, 0.264, 0.4588], ["C", "2i", 0.4089, 0.3731, 0.3418], ["C", "2i", 0.4445, 0.8117, 0.5296], ["H", "2i", 0.0273, 0.6953, 0.6104], ["H", "2i", 0.1029, 0.5599, 0.7072], ["H", "2i", 0.1036, 0.8684, 0.2881], ["H", "2i", 0.1375, 0.0303, 0.7295], ["H", "2i", 0.1772, 0.5047, 0.4404], ["H", "2i", 0.246, 0.1989, 0.4266], ["H", "2i", 0.2601, 0.5275, 0.2441], ["H", "2i", 0.3026, 0.3025, 0.5712], ["H", "2i", 0.4066, 0.7432, 0.3073], ["H", "2i", 0.469, 0.334, 0.2288], ["H", "2i", 0.4391, 0.9042, 0.7468], ["H", "2i", 0.4661, 0.5641, 0.629], ["Cl", "2i", 0.2292, 0.7493, 0.0205], ["Cl", "2i", 0.2438, 0.09, 0.0554], ["Cl", "2i", 0.2805, 0.4132, 0.9043]], "relaxed_in": "r²SCAN+rVV10", "starting_structure": "a measured one from the Crystallography Open Database"}, "values": {"filled_shells": {"Sn 5s": {"electrons_per_atom": 1.1, "centre_eV": -8.87, "lower_mark_eV": -16.3, "upper_mark_eV": -4.7}, "Sn 5p": {"electrons_per_atom": 1.7, "centre_eV": null, "lower_mark_eV": null, "upper_mark_eV": -3.2}, "C 2p": {"electrons_per_atom": 3.2, "centre_eV": null, "lower_mark_eV": null, "upper_mark_eV": -1.7}, "H 1s": {"electrons_per_atom": 0.7, "centre_eV": -5.49, "lower_mark_eV": -9.9, "upper_mark_eV": -2.8}, "Cl 3p": {"electrons_per_atom": 5.4, "centre_eV": -3.23, "lower_mark_eV": -5.3, "upper_mark_eV": -2.3}}, "shares_within_0.3_eV_of_the_valence_band_top_percent": {"C 2p": 97, "H 1s": 2, "the rest": 1}, "shares_within_0.3_eV_of_the_conduction_band_bottom_percent": {"Sn 5s": 38, "Cl 3p": 29, "C 2p": 17, "Sn 5p": 4, "H 1s": 3, "the rest": 10}, "shares_of_the_highest_filled_state_percent": {"C 2p": 97, "H 1s": 2, "the rest": 1}, "shares_of_the_lowest_empty_state_percent": {"Sn 5s": 38, "Cl 3p": 27, "C 2p": 18, "H 1s": 5, "Sn 5p": 3, "the rest": 11}}, "ground_state": {"method": "r²SCAN+rVV10", "program": "our DFT code", "energy_above_hull_meV_per_atom": 88, "magnetic_order": "none"}, "notes_on_the_results": {"notes": ["Part of Sn 5p lies far down, among the s bands, which pull its lower mark down to −15.7 eV, and can pull its centre too, which comes out at −7.18 eV, so neither is given as a value.", "Part of C 2p lies far down, among the s bands, which pull its lower mark down to −10.9 eV, and can pull its centre too, which comes out at −5.21 eV, so neither is given as a value.", "Energies are from the valence-band top, and states are counted down to −12 eV, or −17 for Sn 5s, Sn 5p, C 2p and Cl 3p. A shell may have gaps between its marks, so its centre is a mean and needn't be a level. Weight in a distant band can pull a mark far out, and the centre too.", "The remaining notes are on the crystal's structure and ground state.", "The crystal's relaxation moved far from the starting structure.", "Its volume ends 5% smaller and its cell's b ends 18% longer than in the measured structure from which it began. The calculation leaves out thermal and zero-point expansion."]}, "run_times": {"this_property": ["Our DFT code, r²SCAN+rVV10 single point with density of states (52 atoms, 36 k-points, 378-point k-mesh for the density of states): 86 s on 16 vCPUs (AMD EPYC)."]}}